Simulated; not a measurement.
{"material": "amorphous SiO₂/largely crystalline HfO₂ with an oxide layer of 75% Gd and 25% Be", "family": "dipole layers between amorphous silica and largely crystalline hafnia", "design": {"dopant": "Be", "codopant": "Gd", "share": 75}, "added_cations_1e14_per_cm2": {"Be": 1.81, "Gd": 5.44}, "method": "Learned potentials made this structure. NEP89 quenched the two films, and PET-MAD relaxed them, and then, with every mass set to 25 u, melted the middle of the stack at 5000 K, held it at 3200 K for 4.5 ps, cooled it to 1400 K in 9 ps and then to 100 K, and relaxed it. r²SCAN in VASP at 420 eV (PAW, Γ point, dipole correction) then relaxed it for up to 12 steps, towards 0.12 eV/Å. Atoms tagged 0 stayed where the potentials put them, and those tagged 2 moved as one body. A threshold shift is the vacuum step of a blank, which is the same stack with a layer of HfO₂, less this stack's. The learned potential is poor for open 4f shells, so it melted Y in place of Gd, and only the DFT relaxation tells the two apart. There Gd is trivalent, with its 4f electrons held in the core, so their levels are left out of the gap. Our DFT code has no PAW file of Eu, Gd or Yb with 4f in the core, so VASP calculated these cells. The undoped ones are our DFT code's.", "check_against_measurements": "This method missed its check: for six elements, differences between mean shifts were 0.32 V off, where 0.25 was allowed and predicting no change gives 0.44. That supports a large change's direction, and not its size. The other quantities are unchecked. No measured shift was compared for Be. Measured with Gd alone, in other stacks: about −0.35 V from a cap of unknown dose, though +0.11 V without the gate's silicon overlayer (Caraveo-Frescas et al., Applied Physics Letters, 2012).", "limits": "There is no silicon channel, gate metal or fixed charge, and the layer was put at the interface by hand. The potentials have no explicit long-range electrostatics. PET-MAD's energies favour large dipoles more than r²SCAN's do, so it probably exaggerates differences between layers. The slab's free faces can set its gap. The melt's height is fixed by an assumed volume for each oxide, which the added thickness mostly repeats.", "note": "This is one small glass. Its step scatters from glass to glass by 0.6 to 1.2 V, depending on the layer, so only the mean of many is a prediction. A state's shares are of its weight inside VASP's PAW spheres, and another division would give other shares.", "zero_of_the_shifts": "The blank only adds HfO₂ to HfO₂, which should shift nothing, yet its vacuum step lies 0.26 ± 0.05 V from that of the stack with no layer, for an unknown cause. So the zero of these shifts is unsure by about that much, and those from the blank were mostly more negative than the measured ones.", "threshold_shift_of_all_cells_V": {"mean": -0.339, "standard_error": 0.062, "cells": 125, "mean_from_the_stack_with_no_layer": -0.072}, "r2SCAN": {"vacuum_step_hafnia_less_silica_eV": -0.481, "slab_gap_eV": 4.439, "highest_filled_state_shares": {"O": 0.94, "Si": 0.0, "Hf": 0.06, "Gd": 0.0, "Be": 0.0}, "lowest_empty_state_shares": {"O": 0.23, "Si": 0.03, "Hf": 0.52, "Gd": 0.22, "Be": 0.0}, "threshold_shift_V": -1.36, "largest_force_left_eV_per_angstrom": 0.079, "dopants": {"Be": {"effective_coordination_number": 3.98, "oxygen_bond_angstrom": 1.647, "share_of_its_oxygens_on_Si": 0.5, "share_of_its_oxygens_on_Hf": 0.62}, "Gd": {"effective_coordination_number": 5.14, "oxygen_bond_angstrom": 2.296, "share_of_its_oxygens_on_Si": 0.46, "share_of_its_oxygens_on_Hf": 0.68}}, "Si_O_Si_bridges": 41, "oxygens_on_one_Si": 14, "O_O_bonds": 0}, "structure_from_the_learned_potentials": {"cell_angstrom": [10.5, 10.5, 29.0], "elements": "O Si O Si O O Si Si O Si O Si O O O O Si O O O O Si Si O O O Si O O O O O Si O O O O Si O O O O Si O O Si Si Si O O O Si O O Si O O O O O O Si Si O O O O O Si Si Si Si O Hf O O Hf O O O Hf Hf O O O Hf O Hf O Hf O O Hf O O O O Hf O O O O O Hf Hf O O Hf Hf O O Hf Hf O Hf O O Hf O O O O O O O O Hf O Hf O Hf O O O O O O Hf O O O Hf Hf Hf O Gd Gd O O O O Gd Gd O O Gd O Gd O O Be O Be", "tags": "0011100001111100010101111001100101010111011010111111001101100000000000111122222221121211112122221211111121212222222221211112222111221212111121111111111111111111111", "positions_angstrom": [[10.264, 2.8, 5.436], [2.263, 7.018, 6.981], [3.952, 4.382, 12.557], [9.745, 1.591, 11.313], [4.301, 8.129, 12.792], [3.798, 2.827, 8.226], [10.419, 5.594, 7.476], [8.931, 3.667, 5.945], [3.517, 6.931, 5.978], [3.813, 7.464, 14.268], [3.805, 0.803, 9.816], [4.123, 2.454, 9.806], [7.48, 5.222, 12.389], [4.146, 8.661, 9.876], [2.628, 7.058, 8.561], [5.298, 7.05, 7.801], [6.586, 6.3, 8.394], [8.424, 1.01, 11.937], [7.691, 7.498, 8.459], [8.82, 6.59, 10.614], [1.378, 5.684, 6.797], [0.589, 3.959, 13.043], [5.741, 8.82, 12.352], [9.32, 2.361, 9.928], [0.386, 0.366, 10.99], [4.754, 1.205, 6.284], [3.985, 2.627, 6.621], [5.724, 10.045, 11.169], [10.494, 2.649, 12.299], [5.816, 10.239, 8.255], [1.142, 0.468, 6.066], [6.305, 9.642, 13.599], [9.658, 3.0, 8.506], [4.853, 0.164, 15.591], [2.437, 2.69, 6.073], [1.373, 4.869, 11.955], [10.167, 6.987, 8.253], [7.324, 6.289, 11.201], [5.499, 2.493, 10.641], [9.975, 8.632, 16.257], [7.506, 3.908, 5.159], [1.626, 8.552, 10.67], [4.898, 10.103, 9.718], [3.308, 9.922, 7.376], [9.89, 4.911, 13.709], [5.055, 7.336, 6.214], [0.528, 9.625, 9.942], [9.068, 7.514, 9.304], [6.436, 5.765, 9.93], [7.841, 5.732, 15.015], [9.566, 8.95, 9.832], [2.908, 4.758, 11.405], [1.452, 8.335, 6.472], [1.031, 9.946, 8.473], [2.921, 7.626, 10.021], [2.988, 3.496, 10.392], [5.306, 8.948, 5.99], [3.193, 6.294, 10.88], [6.679, 7.649, 11.768], [5.923, 6.235, 5.349], [10.247, 4.506, 8.658], [1.723, 9.815, 7.051], [6.281, 4.722, 5.92], [6.855, 5.044, 7.409], [4.933, 3.802, 5.992], [8.547, 2.899, 7.328], [9.44, 5.187, 6.255], [0.447, 2.175, 7.921], [0.943, 2.064, 6.352], [4.836, 10.209, 6.949], [3.681, 0.944, 14.767], [8.232, 4.748, 13.755], [4.056, 5.865, 14.617], [3.671, 3.811, 14.409], [0.597, 6.408, 23.778], [0.592, 8.849, 23.84], [9.346, 2.462, 23.417], [2.342, 6.457, 21.819], [4.092, 6.406, 23.776], [2.344, 1.209, 21.835], [2.343, 7.703, 23.408], [7.878, 3.77, 18.321], [7.56, 2.507, 19.915], [9.343, 9.182, 22.026], [7.816, 2.946, 16.531], [5.846, 2.461, 23.417], [4.052, 0.032, 20.095], [9.456, 6.429, 19.63], [0.558, 0.241, 20.154], [4.247, 3.983, 18.564], [5.84, 6.461, 21.818], [3.272, 5.435, 17.565], [0.596, 5.044, 22.301], [2.344, 3.927, 22.02], [7.594, 8.85, 23.841], [0.594, 3.606, 23.836], [7.664, 5.412, 20.154], [9.343, 7.705, 23.41], [5.831, 2.782, 18.159], [6.027, 5.225, 18.088], [7.493, 10.452, 20.139], [6.177, 0.437, 17.891], [2.545, 0.151, 14.015], [1.468, 5.117, 18.284], [4.094, 10.296, 22.317], [7.244, 9.107, 16.141], [9.346, 6.457, 21.822], [2.474, 1.226, 19.65], [7.595, 10.297, 22.32], [5.845, 3.932, 22.022], [7.595, 1.164, 23.794], [2.344, 2.459, 23.418], [0.594, 10.296, 22.318], [9.348, 3.927, 22.018], [7.597, 5.044, 22.299], [0.597, 1.162, 23.794], [4.092, 8.848, 23.838], [9.207, 1.246, 19.694], [4.095, 1.162, 23.793], [7.899, 3.192, 13.893], [4.277, 5.26, 20.117], [9.114, 0.125, 17.988], [3.106, 2.105, 15.794], [5.845, 9.186, 22.03], [7.597, 3.606, 23.832], [5.844, 1.213, 21.835], [5.843, 7.704, 23.408], [2.239, 7.748, 14.347], [7.419, 9.353, 18.182], [8.793, 5.58, 17.88], [4.093, 5.043, 22.301], [2.343, 9.182, 22.026], [0.496, 5.191, 20.119], [9.345, 1.208, 21.836], [5.224, 3.774, 15.77], [7.592, 6.409, 23.772], [4.564, 1.966, 13.776], [6.019, 1.85, 16.288], [2.217, 3.152, 18.535], [4.129, 2.504, 19.965], [4.093, 3.605, 23.834], [8.936, 10.067, 15.203], [5.804, 1.313, 19.72], [5.914, 6.387, 19.739], [7.347, 1.05, 14.994], [6.467, 1.572, 12.459], [0.352, 9.25, 18.153], [4.964, 8.005, 15.314], [1.627, 3.575, 14.226], [9.824, 1.414, 15.412], [8.967, 8.271, 19.17], [5.79, 5.973, 16.018], [0.961, 2.296, 16.599], [9.817, 9.386, 13.638], [0.581, 4.58, 16.634], [1.323, 9.228, 13.092], [1.744, 0.521, 17.883], [9.866, 6.37, 16.114], [6.042, 8.008, 18.726], [0.571, 6.964, 18.16], [5.859, 9.363, 15.188], [9.721, 2.812, 18.562], [8.416, 2.259, 15.154]]}, "structure_after_r2SCAN": {"cell_angstrom": [10.5, 10.5, 29.0], "elements": "O Si O Si O O Si Si O Si O Si O O O O Si O O O O Si Si O O O Si O O O O O Si O O O O Si O O O O Si O O Si Si Si O O O Si O O Si O O O O O O Si Si O O O O O Si Si Si Si O Hf O O Hf O O O Hf Hf O O O Hf O Hf O Hf O O Hf O O O O Hf O O O O O Hf Hf O O Hf Hf O O Hf Hf O Hf O O Hf O O O O O O O O Hf O Hf O Hf O O O O O O Hf O O O Hf Hf Hf O Gd Gd O O O O Gd Gd O O Gd O Gd O O Be O Be", "tags": "0011100001111100010101111001100101010111011010111111001101100000000000111122222221121211112122221211111121212222222221211112222111221212111121111111111111111111111", "positions_angstrom": [[10.264, 2.8, 5.436], [2.263, 7.018, 6.981], [4.041, 4.429, 12.491], [9.779, 1.62, 11.308], [4.243, 8.321, 12.73], [3.798, 2.827, 8.226], [10.419, 5.594, 7.476], [8.931, 3.667, 5.945], [3.517, 6.931, 5.978], [3.75, 7.631, 14.195], [3.796, 0.826, 9.828], [4.133, 2.475, 9.798], [7.448, 5.23, 12.309], [4.152, 8.701, 9.851], [2.628, 7.058, 8.561], [5.298, 7.05, 7.801], [6.586, 6.3, 8.394], [8.484, 1.042, 11.982], [7.691, 7.498, 8.459], [8.797, 6.647, 10.621], [1.378, 5.684, 6.797], [0.631, 4.013, 12.98], [5.737, 8.91, 12.317], [9.314, 2.351, 9.918], [0.405, 0.383, 10.972], [4.754, 1.205, 6.284], [3.985, 2.627, 6.621], [5.763, 10.092, 11.12], [10.591, 2.685, 12.225], [5.816, 10.239, 8.255], [1.142, 0.468, 6.066], [6.323, 9.736, 13.553], [9.658, 3.0, 8.506], [4.812, 0.283, 15.527], [2.437, 2.69, 6.073], [1.445, 4.933, 11.926], [10.167, 6.987, 8.253], [7.291, 6.342, 11.182], [5.528, 2.521, 10.585], [9.97, 8.907, 16.126], [7.506, 3.908, 5.159], [1.635, 8.566, 10.644], [4.903, 10.14, 9.707], [3.308, 9.922, 7.376], [9.905, 4.967, 13.554], [5.055, 7.336, 6.214], [0.533, 9.628, 9.935], [9.07, 7.536, 9.296], [6.41, 5.794, 9.923], [7.882, 5.872, 14.846], [9.564, 8.977, 9.811], [2.973, 4.803, 11.366], [1.452, 8.335, 6.472], [1.031, 9.946, 8.473], [2.94, 7.656, 10.009], [3.002, 3.52, 10.378], [5.306, 8.948, 5.99], [3.266, 6.335, 10.856], [6.625, 7.675, 11.787], [5.923, 6.235, 5.349], [10.247, 4.506, 8.658], [1.723, 9.815, 7.051], [6.281, 4.722, 5.92], [6.855, 5.044, 7.409], [4.933, 3.802, 5.992], [8.547, 2.899, 7.328], [9.44, 5.187, 6.255], [0.447, 2.175, 7.921], [0.943, 2.064, 6.352], [4.836, 10.209, 6.949], [3.641, 1.122, 14.784], [8.255, 4.817, 13.651], [4.022, 6.041, 14.472], [3.706, 3.997, 14.356], [0.504, 6.728, 23.567], [0.499, 9.17, 23.628], [9.254, 2.782, 23.205], [2.25, 6.777, 21.608], [4.0, 6.727, 23.565], [2.251, 1.53, 21.624], [2.25, 8.023, 23.197], [7.794, 4.018, 18.127], [7.468, 2.773, 19.69], [9.25, 9.502, 21.815], [7.752, 3.088, 16.403], [5.753, 2.782, 23.206], [3.982, 0.336, 19.904], [9.359, 6.674, 19.432], [0.48, 0.566, 19.966], [4.161, 4.237, 18.414], [5.748, 6.781, 21.607], [3.184, 5.61, 17.334], [0.503, 5.364, 22.09], [2.251, 4.248, 21.808], [7.502, 9.17, 23.63], [0.501, 3.926, 23.624], [7.576, 5.686, 19.963], [9.251, 8.026, 23.198], [5.697, 3.013, 17.953], [5.942, 5.439, 17.945], [7.419, 10.736, 19.959], [6.167, 0.679, 17.727], [2.374, 0.417, 14.154], [1.395, 5.352, 18.124], [4.001, 10.616, 22.106], [7.222, 9.218, 16.052], [9.254, 6.778, 21.611], [2.402, 1.544, 19.484], [7.502, 10.618, 22.108], [5.753, 4.252, 21.811], [7.502, 1.484, 23.583], [2.252, 2.78, 23.206], [0.501, 10.616, 22.107], [9.255, 4.248, 21.806], [7.505, 5.364, 22.087], [0.505, 1.483, 23.583], [3.999, 9.168, 23.626], [9.132, 1.531, 19.498], [4.003, 1.482, 23.582], [7.919, 3.266, 13.796], [4.161, 5.564, 19.917], [9.063, 0.37, 17.84], [3.269, 2.358, 15.84], [5.752, 9.506, 21.818], [7.505, 3.927, 23.621], [5.752, 1.534, 21.624], [5.75, 8.024, 23.197], [2.175, 7.899, 14.281], [7.39, 9.6, 18.078], [8.681, 5.838, 17.672], [4.001, 5.364, 22.089], [2.25, 9.503, 21.815], [0.385, 5.452, 19.933], [9.252, 1.529, 21.625], [5.331, 4.027, 15.529], [7.5, 6.73, 23.561], [4.534, 2.079, 13.746], [5.934, 2.052, 16.148], [2.118, 3.416, 18.441], [4.069, 2.793, 19.816], [4.001, 3.925, 23.622], [8.851, 10.209, 15.046], [5.716, 1.579, 19.525], [5.823, 6.646, 19.558], [7.269, 1.181, 14.891], [6.496, 1.661, 12.47], [0.359, 9.507, 18.03], [4.883, 8.188, 15.241], [1.641, 3.634, 14.198], [9.762, 1.535, 15.253], [8.924, 8.53, 19.024], [5.857, 6.201, 15.867], [0.911, 2.524, 16.413], [9.748, 9.424, 13.531], [0.52, 4.816, 16.481], [1.286, 9.443, 13.058], [1.727, 0.809, 17.716], [9.858, 6.637, 15.927], [6.001, 8.268, 18.586], [0.49, 7.18, 17.989], [5.819, 9.514, 15.145], [9.647, 3.089, 18.375], [8.364, 2.359, 15.068]]}, "run_times": ["melt and quench of 2 cells with the learned potential PET-MAD, 64 runs (163 atoms): 2,070 to 7,181 s each on 4 vCPUs (AMD EPYC, Intel Xeon).", "r²SCAN relaxation in VASP, 127 runs (163 atoms): 736 to 7,932 s each on 16 vCPUs (AMD EPYC, Intel Xeon).", "HSE06 single point in VASP, 4 runs (163 atoms): 1,262 to 3,246 s each on 16 vCPUs (AMD EPYC)."]}